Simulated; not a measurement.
{"formula": "Nb2RhIr", "space_group": "P4/mmm", "property": "orbital make-up of the electronic states", "method": {"name": "r²SCAN, with Löwdin's projections of the states", "program": "our DFT code", "known_error": "In our tests on 61 crystals, our DFT code and VASP agreed within 0.05 eV on a centre and 1 point on a share nine times in ten, but another choice of orbitals often changes a share by 10 to 60% of itself, and typically moves a centre by 0.1 eV, or by 0.3 for an early metal's d and 0.7 for a metal's p."}, "notes": ["Our DFT code projects the states on free atoms' orbitals, made orthogonal by Löwdin's method, and our own script averages over energy, so counts and shares are approximate.", "A shell's centre is the mean energy of the middle 80% of its filled states, over all its element's atoms, and its marks are the means around their 10% and 90% points. Its count includes its share of the bonds, so a formally empty shell has one too.", "Energies are from the Fermi level, and states are counted down to −12 eV, or −17 for Nb 4d. A shell may have gaps between its marks, so its centre is a mean and needn't be a level. Weight in a distant band can pull a mark far out, and the centre too.", "Densities of states are of both spins, and are converged to about 5%, except beside narrow peaks and in dips. Those at the Fermi level are averaged over about 0.1 eV, so beside a steep edge they take in its tail.", "The rest of the states lies in shells that aren't named, such as most elements' outer s, or in no orbital, as between the atoms. Most metals' empty p shells aren't projected on, so their neighbours' counts and shares take in part of that weight.", "These states are calculated without spin–orbit coupling, which would split Ir 5d."], "values": {"filled_shells": {"Nb 4d": {"electrons_per_atom": 4.1, "centre_eV": -2.59, "lower_mark_eV": -5.1, "upper_mark_eV": -0.4}, "Rh 4d": {"electrons_per_atom": 8.2, "centre_eV": -2.97, "lower_mark_eV": -4.9, "upper_mark_eV": -1.1}, "Ir 5d": {"electrons_per_atom": 7.9, "centre_eV": -3.22, "lower_mark_eV": -4.9, "upper_mark_eV": -1.1}}, "states_at_the_fermi_level_per_eV_per_atom": 0.78, "mean_states_per_eV_per_atom_in_ranges_from_the_fermi_level": {"−1.5 to 0 eV": 1.01, "−0.3 to 0 eV": 0.82, "0 to 0.3 eV": 0.77, "0 to 1.5 eV": 0.61}, "shares_at_the_fermi_level_percent": {"Nb 4d": 61, "Rh 4d": 14, "Ir 5d": 13, "the rest": 13}, "states_at_the_fermi_level_per_eV_per_atom_of_its_element": {"Nb 4d": 0.95, "Rh 4d": 0.42, "Ir 5d": 0.41}}, "structure": {"cell": {"a": 4.04, "c": 3.857}, "sites": [["Nb", "2e", 0, 0.5, 0.5], ["Rh", "1a", 0, 0, 0], ["Ir", "1c", 0.5, 0.5, 0]], "relaxed_in": "r²SCAN", "starting_structure": "a calculated one from the Alexandria database"}, "ground_state": {"method": "r²SCAN", "program": "our DFT code", "energy_above_hull_meV_per_atom": 26, "magnetic_order": "none"}, "notes_on_the_results": {"notes": ["Within 1.5 eV of the Fermi level the density of states, per eV and atom and averaged over about 0.1 eV, is highest (1.25) at −0.70 eV. Within 1.5 eV of the Fermi level it is lowest (0.41) at +0.90 eV."]}, "run_times": {"this_property": ["Our DFT code, r²SCAN single point with density of states (4 atoms, 9×9×9 k-mesh, 4,352-point k-mesh for the density of states): 24 s on 4 vCPUs (AMD EPYC)."]}}